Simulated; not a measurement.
{"formula": "BaSm2CoO5", "space_group": "Immm", "property": "orbital make-up of the electronic states", "method": {"name": "r²SCAN+U (U = 2.3 eV on Co), with Löwdin's projections of the states", "program": "our DFT code", "known_error": "In our tests on eleven compounds of Cr to Ni, VASP's U, which acts on other orbitals than our DFT code's, gave the d states 1 to 9 points more of the valence edge, in one made the lowest empty state another band's, and moved the d states' centre up by up to 0.4 eV and the anion's p down by up to 0.6 in the five where those were compared, while another choice of orbitals often changes a share by 10 to 60% of itself."}, "notes": ["Our DFT code projects the states on free atoms' orbitals, made orthogonal by Löwdin's method, and our own script averages over energy, so counts and shares are approximate.", "A shell's centre is the mean energy of the middle 80% of its filled states, over all its element's atoms, and its marks are the means around their 10% and 90% points. Its count includes its share of the bonds, so a formally empty shell has one too.", "What a shell has below the lowest energy that is counted, as in the 2s bands of N, O and F, is left out, so its count can be short.", "Energies are from the valence-band top, and states are counted down to −12 eV, or −17 for Ba 5p. A shell may have gaps between its marks, so its centre is a mean and needn't be a level. Weight in a distant band can pull a mark far out, and the centre too.", "The U lowers the filled states of the shell that it acts on and raises the empty ones, so these figures depend on its size.", "The shares of the highest filled and the lowest empty state are means over any states that are degenerate with them. Those within 0.3 eV can differ, since a flatter band nearby can outweigh that state.", "The rest of the states lies in shells that aren't named, such as most elements' outer s, or in no orbital, as between the atoms. Most metals' empty p shells aren't projected on, so their neighbours' counts and shares take in part of that weight.", "The empty d shell of Ba is projected on for the shares, and not for the counts.", "The d shells of Ba and Sm are wide enough to take in part of the neighbours' states, so their weight in the filled states can be too high.", "These states are calculated without spin–orbit coupling, which would split Ba 5p.", "The remaining notes are on the crystal's structure and ground state.", "Sm is calculated as trivalent, with its 4f electrons held in the core, so their moment and levels are left out. Its PAW file is pslibrary's, regenerated with an added f projector that was set by agreement with VASP.", "Sm's empty 4f level may really lie below the conduction band, and narrow the gap.", "In our tests on oxides, the gap in r²SCAN with a U missed measured ones by 0.5 eV on average, and was about as often too wide as too narrow.", "r²SCAN+U can choose the wrong magnetic order, or give one to a crystal that really has none."], "caution": "The crystal's structure or ground state is in some doubt; see the notes after the results.", "structure": {"cell": {"a": 3.79, "b": 5.889, "c": 11.718}, "sites": [["Ba", "2a", 0, 0, 0], ["Sm", "4j", 0.5, 0, 0.2969], ["Co", "2c", 0.5, 0.5, 0], ["O", "2d", 0.5, 0, 0.5], ["O", "8l", 0, 0.2421, 0.3523]], "relaxed_in": "r²SCAN+U (U = 2.3 eV on Co)", "starting_structure": "a measured one from the Crystallography Open Database"}, "values": {"filled_shells": {"Ba 5p": {"electrons_per_atom": 5.9, "centre_eV": -12.33, "lower_mark_eV": -12.5, "upper_mark_eV": -11.9}, "Sm 5d": {"electrons_per_atom": 1.3, "centre_eV": -3.22, "lower_mark_eV": -4.6, "upper_mark_eV": -1.8}, "Co 3d": {"electrons_per_atom": 7.2, "centre_eV": -2.87, "lower_mark_eV": -5.3, "upper_mark_eV": -0.3}, "O 2p": {"electrons_per_atom": 5.0, "centre_eV": -2.66, "lower_mark_eV": -4.5, "upper_mark_eV": -1.3}}, "shares_within_0.3_eV_of_the_valence_band_top_percent": {"Co 3d": 57, "O 2p": 38, "Sm 5d": 2, "Ba 5d": 1, "the rest": 2}, "shares_within_0.3_eV_of_the_conduction_band_bottom_percent": {"Ba 5d": 53, "Sm 5d": 34, "O 2p": 8, "Co 3d": 1, "the rest": 3}, "shares_of_the_highest_filled_state_percent": {"Co 3d": 64, "O 2p": 33, "Sm 5d": 1, "the rest": 2}, "shares_of_the_lowest_empty_state_percent": {"Ba 5d": 59, "Sm 5d": 31, "O 2p": 6, "Co 3d": 1, "the rest": 4}}, "ground_state": {"method": "r²SCAN+U", "program": "our DFT code", "energy_above_hull_meV_per_atom": 0, "magnetic_order_without_4f_moments": "antiferromagnetic"}, "notes_on_the_results": {"notes": ["The highest energy at which Ba 5p holds most of the states is −11.88 eV, and the next band begins 5.30 eV above that.", "The remaining notes are on the crystal's structure and ground state.", "The electrons with a U may settle in several states, and this is the lowest that a search found in this cell."]}, "run_times": {"this_property": ["Our DFT code, r²SCAN+U single point with density of states, 2 runs (18 atoms, 100 k-points, 968-point k-mesh for the density of states, spin-polarised): 51 to 63 s each on 16 vCPUs (AMD EPYC).", "Of these, the runs added for the analysis of the shells (methods run: r²SCAN+U) used 14 vCPU-minutes.", "Of these, the runs added for the analysis of the band edges (methods run: r²SCAN+U) used 17 vCPU-minutes.", "A calculation may also rest on runs that weren't added for it."]}}